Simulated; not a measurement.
{"series": "The Cd–Mg system: Hall coefficients", "what_changes": "the structure, and the share of Mg where the formulas differ", "about": "These values are gathered from the members' own records, and the series may have further members that aren't given here. A pair of members is compared in the methods that have both. The methods disagree on it if two put it in opposite orders, each by more than any stated margin, and it's otherwise too close to tell if one is within that margin. Signs are counted likewise. A percentage is null where the mean size is within the margin. Agreement between methods doesn't show that they're right.", "quantities": [{"quantity": "the mean weak-field Hall coefficient at 295 K, for equal mean free paths, in 1e-10 m³/C", "methods_and_checks": ["Plane-wave PAW DFT, on perfect crystals at zero pressure, some of which may really be disordered, or stable only at another pressure or temperature. The main method is r²SCAN. Every method takes the main one's 0 K lattice. The transport is semiclassical, and the scattering isn't calculated: all states are assumed to have equal paths. The mean is a third of the Hall tensor's trace, and is negative for electrons. Our Hall coefficients missed their lab check, which was fixed beforehand for equal paths. In 15 nonmagnetic compounds at room temperature, two of them silicides and none an aluminide, the main method's differed from the measured ones by a median 59%, with one sign wrong, and 5 of 14 elements' signs were wrong too. For equal times the compounds' differed by 57%, with no sign wrong. With the phonons' own scattering they differed by 39%, with no sign wrong, in the 14 that gave a value. Most of the measurements are of films or were read off figures, and three doubtful ones were left out. Other studies of three of our worst misses, which we looked for only afterwards, differ from those used by up to tenfold and lie nearer to ours, so these figures may overstate our errors up to twofold."], "members": [{"member": "MgCd3 (P6_3/mmc)", "note": "In r²SCAN its bands' parts of the mean Hall coefficient for equal paths nearly cancel, so unequal scattering could change even its sign.", "r²SCAN": 1.35, "PBEsol": 0.935, "LAK": 0.389, "HSE06": 1.19, "r²SCAN with spin–orbit coupling": 1.25}, {"member": "MgCd (Pmma)", "note": "In r²SCAN its bands' parts of the mean Hall coefficient for equal paths nearly cancel, so unequal scattering could change even its sign.", "r²SCAN": 1.84, "PBEsol": 1.31, "LAK": 1.88, "HSE06": 1.83, "r²SCAN with spin–orbit coupling": 1.86}, {"member": "Mg3Cd (P6_3/mmc)", "note": "In r²SCAN its bands' parts of the mean Hall coefficient for equal paths nearly cancel, so unequal scattering could change even its sign.", "r²SCAN": 2.31, "PBEsol": 1.75, "LAK": 1.68, "HSE06": 1.98, "r²SCAN with spin–orbit coupling": 2.12}], "agreement": {"margin": 0.05, "all methods": {"on_each_member's_sign": {"agree": 3, "disagree": 0}, "on_each_pair's_order": {"agree": 2, "disagree": 1}}, "PBEsol against r²SCAN": {"on_each_member's_sign": {"agree": 3, "disagree": 0}, "on_each_pair's_order": {"agree": 3, "disagree": 0}, "mean_difference": -0.502, "mean_absolute_difference_as_percent_of_the_mean_size": 27.4, "mean_absolute_difference_in_changes_between_members_as_percent_of_their_mean_size": 15.1}, "LAK against r²SCAN": {"on_each_member's_sign": {"agree": 3, "disagree": 0}, "on_each_pair's_order": {"agree": 2, "disagree": 1}, "mean_difference": -0.517, "mean_absolute_difference_as_percent_of_the_mean_size": 29.7, "mean_absolute_difference_in_changes_between_members_as_percent_of_their_mean_size": 104.3}, "HSE06 against r²SCAN": {"on_each_member's_sign": {"agree": 3, "disagree": 0}, "on_each_pair's_order": {"agree": 3, "disagree": 0}, "mean_difference": -0.167, "mean_absolute_difference_as_percent_of_the_mean_size": 9.1, "mean_absolute_difference_in_changes_between_members_as_percent_of_their_mean_size": 33.3}, "r²SCAN with spin–orbit coupling against r²SCAN": {"on_each_member's_sign": {"agree": 3, "disagree": 0}, "on_each_pair's_order": {"agree": 3, "disagree": 0}, "mean_difference": -0.09, "mean_absolute_difference_as_percent_of_the_mean_size": 5.6, "mean_absolute_difference_in_changes_between_members_as_percent_of_their_mean_size": 21.9}}}, {"quantity": "the mean weak-field Hall coefficient at 295 K, for equal relaxation times, in 1e-10 m³/C", "methods_and_checks": ["Plane-wave PAW DFT, on perfect crystals at zero pressure, some of which may really be disordered, or stable only at another pressure or temperature. The main method is r²SCAN. Every method takes the main one's 0 K lattice. The transport is semiclassical, and the scattering isn't calculated: all states are assumed to have equal times. The mean is a third of the Hall tensor's trace, and is negative for electrons. Our Hall coefficients missed their lab check, which was fixed beforehand for equal paths. In 15 nonmagnetic compounds at room temperature, two of them silicides and none an aluminide, the main method's differed from the measured ones by a median 59%, with one sign wrong, and 5 of 14 elements' signs were wrong too. For equal times the compounds' differed by 57%, with no sign wrong. With the phonons' own scattering they differed by 39%, with no sign wrong, in the 14 that gave a value. Most of the measurements are of films or were read off figures, and three doubtful ones were left out. Other studies of three of our worst misses, which we looked for only afterwards, differ from those used by up to tenfold and lie nearer to ours, so these figures may overstate our errors up to twofold."], "members": [{"member": "MgCd3 (P6_3/mmc)", "note": "In r²SCAN its bands' parts of the mean Hall coefficient for equal paths nearly cancel, so unequal scattering could change even its sign.", "r²SCAN": 1.33, "PBEsol": 1.41, "LAK": 1.04, "HSE06": 1.2, "r²SCAN with spin–orbit coupling": 1.16}, {"member": "MgCd (Pmma)", "note": "In r²SCAN its bands' parts of the mean Hall coefficient for equal paths nearly cancel, so unequal scattering could change even its sign.", "r²SCAN": 1.1, "PBEsol": 0.918, "LAK": 1.22, "HSE06": 1.01, "r²SCAN with spin–orbit coupling": 1.05}, {"member": "Mg3Cd (P6_3/mmc)", "note": "In r²SCAN its bands' parts of the mean Hall coefficient for equal paths nearly cancel, so unequal scattering could change even its sign.", "r²SCAN": 1.91, "PBEsol": 1.85, "LAK": 1.95, "HSE06": 1.89, "r²SCAN with spin–orbit coupling": 1.66}], "agreement": {"margin": 0.05, "all methods": {"on_each_member's_sign": {"agree": 3, "disagree": 0}, "on_each_pair's_order": {"agree": 2, "disagree": 1}}, "PBEsol against r²SCAN": {"on_each_member's_sign": {"agree": 3, "disagree": 0}, "on_each_pair's_order": {"agree": 3, "disagree": 0}, "mean_difference": -0.054, "mean_absolute_difference_as_percent_of_the_mean_size": 7.4, "mean_absolute_difference_in_changes_between_members_as_percent_of_their_mean_size": 32.3}, "LAK against r²SCAN": {"on_each_member's_sign": {"agree": 3, "disagree": 0}, "on_each_pair's_order": {"agree": 2, "disagree": 1}, "mean_difference": -0.0433, "mean_absolute_difference_as_percent_of_the_mean_size": 10.4, "mean_absolute_difference_in_changes_between_members_as_percent_of_their_mean_size": 50.6}, "HSE06 against r²SCAN": {"on_each_member's_sign": {"agree": 3, "disagree": 0}, "on_each_pair's_order": {"agree": 3, "disagree": 0}, "mean_difference": -0.08, "mean_absolute_difference_as_percent_of_the_mean_size": 5.5, "mean_absolute_difference_in_changes_between_members_as_percent_of_their_mean_size": 13.6}, "r²SCAN with spin–orbit coupling against r²SCAN": {"on_each_member's_sign": {"agree": 3, "disagree": 0}, "on_each_pair's_order": {"agree": 3, "disagree": 0}, "mean_difference": -0.157, "mean_absolute_difference_as_percent_of_the_mean_size": 10.8, "mean_absolute_difference_in_changes_between_members_as_percent_of_their_mean_size": 24.7}}}, {"quantity": "the transverse magnetoresistance at 295 K, in 10 T and for a path of 10 nm, in %", "methods_and_checks": ["Plane-wave PAW DFT, on perfect crystals at zero pressure, some of which may really be disordered, or stable only at another pressure or temperature. The main method is r²SCAN. Every method takes the main one's 0 K lattice. The transport is semiclassical, and the scattering isn't calculated: all states are assumed to have equal paths. It's a mean over three axes at right angles, and has no lab check."], "members": [{"member": "MgCd3 (P6_3/mmc)", "r²SCAN": 5.3, "PBEsol": 5.4, "LAK": 5.2, "HSE06": 5.4, "r²SCAN with spin–orbit coupling": 5.2}, {"member": "MgCd (Pmma)", "r²SCAN": 3.6, "PBEsol": 3.6, "LAK": 3.7, "HSE06": 3.6, "r²SCAN with spin–orbit coupling": 3.5}, {"member": "Mg3Cd (P6_3/mmc)", "r²SCAN": 5.7, "PBEsol": 5.8, "LAK": 5.9, "HSE06": 5.8, "r²SCAN with spin–orbit coupling": 5.5}], "agreement": {"margin": 0.01, "all methods": {"on_each_member's_sign": {"agree": 3, "disagree": 0}, "on_each_pair's_order": {"agree": 3, "disagree": 0}}, "PBEsol against r²SCAN": {"on_each_member's_sign": {"agree": 3, "disagree": 0}, "on_each_pair's_order": {"agree": 3, "disagree": 0}, "mean_difference": 0.0667, "mean_absolute_difference_as_percent_of_the_mean_size": 1.4, "mean_absolute_difference_in_changes_between_members_as_percent_of_their_mean_size": 4.8}, "LAK against r²SCAN": {"on_each_member's_sign": {"agree": 3, "disagree": 0}, "on_each_pair's_order": {"agree": 3, "disagree": 0}, "mean_difference": 0.0667, "mean_absolute_difference_as_percent_of_the_mean_size": 2.7, "mean_absolute_difference_in_changes_between_members_as_percent_of_their_mean_size": 14.3}, "HSE06 against r²SCAN": {"on_each_member's_sign": {"agree": 3, "disagree": 0}, "on_each_pair's_order": {"agree": 3, "disagree": 0}, "mean_difference": 0.0667, "mean_absolute_difference_as_percent_of_the_mean_size": 1.4, "mean_absolute_difference_in_changes_between_members_as_percent_of_their_mean_size": 4.8}, "r²SCAN with spin–orbit coupling against r²SCAN": {"on_each_member's_sign": {"agree": 3, "disagree": 0}, "on_each_pair's_order": {"agree": 3, "disagree": 0}, "mean_difference": -0.133, "mean_absolute_difference_as_percent_of_the_mean_size": 2.7, "mean_absolute_difference_in_changes_between_members_as_percent_of_their_mean_size": 4.8}}}]}